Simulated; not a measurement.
{"formula": "Sc4Co2Pd", "space_group": "R-3m", "property": "a calculation that gave no result", "of": {"calculation": "a calculation of field gradients", "settings": {"element": "Sc", "spin_orbit": false}}, "method": {"name": "a calculation of field gradients, for the crystal as relaxed in r²SCAN", "program": "dft"}, "notes": ["The remaining notes are on the crystal's structure and ground state.", "r²SCAN puts the magnetic metals Cr, Fe and Co too low in energy beside many of their compounds, so one that has been made can seem unstable, most of all where that element is among its competing phases."], "caution": "The crystal's structure or ground state is in some doubt; see the notes after the results.", "structure": {"cell": {"a": 4.47, "c": 21.605}, "sites": [["Sc", "6c", 0, 0, 0.1297], ["Sc", "6c", 0, 0, 0.3813], ["Co", "6c", 0, 0, 0.2534], ["Pd", "3a", 0, 0, 0]], "relaxed_in": "r²SCAN", "starting_structure": "a calculated one from the Alexandria database"}, "ground_state": {"method": "r²SCAN", "program": "dft", "energy_above_hull_meV_per_atom": 115, "magnetic_order": "antiferromagnetic"}, "notes_on_the_results": {"notes": ["The electrons settled in another state when they were calculated again.", "The remaining notes are on the crystal's structure and ground state.", "Only some starts reach its moments, and DFT often gives such a metal moments that the real one lacks, so this one's may not be real.", "In its magnetic order, a distortion strains the crystal by up to 0.6% and shifts atoms by up to 0.01 Å, which is averaged out in the structure that is given."]}, "run_times": {"this_calculation": ["r²SCAN single point with electric field gradients, 3 runs (14 atoms, 784 k-points, spin-polarised): 2.1 to 7.4 min each on 16 vCPUs (AMD EPYC), summing to 12 min."]}}